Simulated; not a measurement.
{"formula": "NaNiAl3Cl12", "space_group": "P2_1/c", "property": "band gap", "method": {"name": "HSE06, without phonons or spin–orbit coupling", "program": "dft", "known_error": "In our tests on 44 magnetic insulators of 3d metals, HSE06 missed the measured gap, mostly an edge of absorption, by 0.7 eV on average, and was usually too wide."}, "notes": ["The least direct gap is taken within one spin.", "HSE06's band edges were sought on its k-mesh, at points where the ground state's bands lie at or near their edges, and where its own levels pointed to a narrower gap. So a place that symmetry doesn't fix is usually taken from those bands, and is only rough.", "Excitations within a partly filled d shell can absorb light far below this gap.", "Coordinates of k are in the reciprocal axes of the conventional cell.", "The remaining notes are on the crystal's structure and ground state.", "r²SCAN+U+rVV10 can choose the wrong magnetic order, or give one to a crystal that really has none."], "caution": "The crystal's structure or ground state is in some doubt; see the notes after the results.", "values": {"band_gap_eV": 4.54, "gap_type": "between opposite spins", "valence_top_at": "Γ", "conduction_bottom_at": "zone-boundary point k = (0.5, 0.5, 0)", "least_direct_gap_eV": 4.74, "least_direct_gap_at": "near k = (0.03, 0.03, 0.31)", "sizes_of_the_largest_moments_within_atomic_spheres_μB": {"Ni": 1.69}}, "structure": {"cell": {"a": 13.293, "b": 11.832, "c": 11.832, "beta": 104.52}, "sites": [["Na", "4e", 0.2078, 0.2039, 0.4779], ["Ni", "4e", 0.2879, 0.7397, 0.7343], ["Al", "4e", 0.1085, 0.5754, 0.1715], ["Al", "4e", 0.2186, 0.0149, 0.1638], ["Al", "4e", 0.4757, 0.241, 0.6154], ["Cl", "4e", 0.0305, 0.1497, 0.3044], ["Cl", "4e", 0.0895, 0.0981, 0.6255], ["Cl", "4e", 0.1187, 0.0885, 0.0129], ["Cl", "4e", 0.143, 0.6153, 0.743], ["Cl", "4e", 0.1804, 0.6726, 0.0564], ["Cl", "4e", 0.2279, 0.6053, 0.3322], ["Cl", "4e", 0.2907, 0.1397, 0.2867], ["Cl", "4e", 0.3412, 0.5899, 0.6257], ["Cl", "4e", 0.373, 0.1129, 0.6451], ["Cl", "4e", 0.387, 0.663, 0.9203], ["Cl", "4e", 0.3943, 0.1503, 0.9811], ["Cl", "4e", 0.4465, 0.663, 0.2304]], "relaxed_in": "r²SCAN+U+rVV10 (U = 2.4 eV on Ni)", "starting_structure": "a calculated one from the Materials Project"}, "ground_state": {"method": "r²SCAN+U+rVV10", "program": "dft", "energy_above_hull_meV_per_atom": 26, "band_gap_eV": 3.45, "magnetic_order": "ferromagnetic", "kind_of_order_is_decided_in_this_method": false}, "notes_on_the_results": {"notes": ["The valence top is in the majority spin, and the conduction bottom in the other.", "The remaining notes are on the crystal's structure and ground state.", "The magnetic order is undecided, since the lowest states are too close to rank with confidence."]}, "run_times": {"this_property": ["HSE06 single point with band energies (68 atoms, 4 k-points, bands at 3 k-points, spin-polarised): 2.7 min on 32 vCPUs (Intel Xeon)."]}}